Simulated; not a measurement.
{"material": "amorphous B₆₄Si₁₉Al₁₇ oxynitride with 5% N", "nominal_atomic_percent": {"Al": 6.65, "B": 25.04, "N": 3.04, "O": 57.83, "Si": 7.43}, "how_its_cells_were_made": "The learned potential PET-MAD-S 1.6 cooled 6 melts of about 100 atoms (starting temperature 3000 to 4100 K) at 83 to 110 K/ps, with its pressure corrected to DFT's, to 45% of their starting temperature, and then to 300 K in a few ps. VASP, in r²SCAN+rVV10 without spin, then relaxed each glass's atoms and volume at 0 K. Springs kept the hot anions from pairing. So fast a quench leaves more disorder than a real glass has, and the composition may really crystallise or unmix.", "cell": "Number 3 of 6. One cell's values scatter about the glass's.", "atoms_in_the_cell": {"Al": 7, "B": 26, "N": 3, "O": 59, "Si": 7}, "structure": {"method": "A learned potential's quench, last relaxed in r²SCAN+rVV10 by our DFT code.", "cubic_cell_side_angstrom": 10.76, "positions_angstrom": {"Al": [[7.46, 1.72, 3.28], [1.85, 8.54, 0.67], [10.47, 2.27, 4.17], [2.46, 8.29, 6.46], [1.8, 3.2, 8.39], [7.12, 9.34, 6.32], [8.5, 6.25, 6.11]], "B": [[8.39, 7.79, 0.38], [0.59, 6.26, 1.75], [10.61, 0.37, 6.49], [10.25, 9.06, 10.37], [6.56, 2.63, 9.07], [2.7, 0.82, 9.05], [9.41, 4.83, 0.87], [8.35, 1.12, 5.56], [2.2, 0.24, 7.27], [9.06, 7.39, 8.83], [6.27, 7.32, 4.88], [5.93, 0.11, 1.7], [7.42, 1.28, 0.12], [10.67, 9.07, 7.74], [4.77, 5.06, 2.93], [9.51, 1.64, 1.46], [5.69, 4.01, 7.44], [1.64, 4.53, 5.71], [6.32, 8.75, 8.73], [8.07, 3.61, 5.15], [10.54, 3.07, 10.4], [4.05, 2.86, 2.27], [7.05, 4.32, 1.98], [2.54, 9.14, 3.57], [10.24, 4.74, 4.76], [4.58, 10.23, 6.36]], "N": [[2.84, 1.61, 7.75], [7.63, 2.24, 5.09], [6.08, 5.32, 2.39]], "O": [[6.2, 7.68, 3.58], [3.32, 8.72, 10.54], [9.2, 8.88, 0.44], [1.27, 6.19, 2.96], [8.54, 0.92, 0.83], [4.27, 3.2, 0.97], [1.62, 4.09, 6.94], [8.99, 6.8, 7.67], [8.37, 7.06, 9.96], [9.98, 4.32, 10.48], [4.81, 3.37, 6.62], [2.2, 8.82, 2.35], [5.94, 9.16, 9.97], [3.21, 9.97, 6.66], [8.09, 4.64, 1.13], [2.88, 10.34, 4.08], [2.96, 3.76, 9.53], [5.39, 9.27, 5.94], [0.64, 9.57, 10.69], [2.42, 5.53, 5.22], [10.04, 10.23, 7.35], [3.15, 1.22, 10.25], [1.17, 0.45, 6.32], [6.93, 3.05, 2.39], [7.72, 7.43, 1.48], [10.49, 2.32, 0.84], [1.95, 10.53, 8.61], [6.81, 3.38, 7.97], [5.25, 2.49, 9.41], [6.22, 0.83, 0.55], [3.56, 1.64, 2.58], [1.13, 1.52, 3.62], [4.26, 3.82, 3.22], [0.67, 3.99, 4.78], [9.84, 1.3, 5.72], [7.97, 10.61, 5.58], [7.3, 9.39, 8.05], [9.33, 1.66, 2.87], [3.94, 6.15, 3.16], [0.97, 7.0, 0.72], [5.37, 6.62, 5.6], [5.05, 0.72, 6.58], [0.85, 8.42, 7.08], [10.18, 5.51, 1.78], [5.73, 7.66, 8.16], [7.58, 2.06, 9.77], [10.04, 8.49, 8.97], [3.39, 7.1, 7.23], [7.49, 7.67, 5.58], [5.0, 9.88, 1.55], [2.54, 8.02, 4.57], [10.0, 5.94, 5.23], [6.5, 0.35, 2.9], [5.39, 5.26, 7.82], [5.18, 7.4, 1.03], [7.65, 4.72, 5.77], [9.29, 3.78, 4.36], [3.23, 1.96, 5.15], [0.42, 2.66, 9.29]], "Si": [[3.91, 2.7, 10.26], [2.66, 1.18, 3.85], [4.92, 6.67, 7.2], [4.03, 1.99, 6.54], [2.54, 6.43, 3.89], [4.8, 8.82, 0.33], [6.29, 6.99, 2.1]]}}, "density": {"method": "The volume that VASP's r²SCAN+rVV10 gave after the learned potential's quench.", "known_error": "It was 4% from the measured density (root mean square) in 45 oxide glasses and dense films.", "g_per_cm3": 2.2}, "thermal_conductivity": {"method": "Calculated by the harmonic theory of Allen and Feldman, in r²SCAN+rVV10 without spin, by our plane-wave PAW DFT code. That relaxed the cell's atoms again at its volume, to 0.003 eV/Å, and found its force constants by perturbation theory, at 500 eV and Γ. They were interpolated to 4×4×4 wavevectors, with the long-ranged forces of the Born charges. A mode's diffusivity sums its couplings to the others by the heat flux, and we gave that sum's delta function a Gaussian's standard deviation of 1.9 meV, which is four spacings of the lower half of the modes. The modes have Bose–Einstein statistics, and the structure is frozen at every temperature. Anharmonicity, the long free paths of sound waves, any electrons' heat and a film's interfaces are left out.", "known_error": "It usually reads low, and it failed its check on films. For about 55 bulk oxide glasses at room temperature, it gave a median 0.8 of the measured value, and 0.65 to 1.1 for eight in ten. About a quarter of those were measured as diffusivities, which we multiplied by our own heat capacities. For 19 oxide and nitride films the median was 0.8 too, but that range was 0.5 to 1.6, and it predicted the changes between one laboratory's films no better than assuming none. In–Zn and In–Ga–Zn oxides read 0.45 to 0.75, and no oxide of Hf or Zr could be checked. Other temperatures are nearly unchecked, and the cold values can be much lower still, as Si₃N₄'s was at 100 K.", "at_300_k_w_per_m_k": 0.705, "along_x_y_and_z_at_300_k_w_per_m_k": [0.672, 0.674, 0.769], "by_temperature_w_per_m_k": {"100 K": 0.34, "150 K": 0.469, "200 K": 0.566, "250 K": 0.643, "300 K": 0.705, "400 K": 0.798, "500 K": 0.862, "600 K": 0.907}}, "dielectric_response": {"method": "Perturbation theory in r²SCAN+rVV10 by our DFT code, on a shifted 2×2×2 mesh, with the ions' part from the harmonic modes at Γ. One soft mode can dominate that part in a cell.", "known_error": "These weren't themselves checked against measurements. In 356 oxide cells both constants were a median 2% above those of a method in VASP, whose static constant erred by about 25% against measured oxides. That one was 1.6 to 1.8 times too high for five of nine films with much La or Zr, and only 0.4 to 0.6 of the four highest measured constants, those of Nb₂O₅, SrTa₂O₆, LaLuO₃ and a bismuth borate.", "electronic_dielectric_constant": 2.34, "static_dielectric_constant": 4.32, "mean_born_charges_e": {"Al": 2.77, "B": 2.21, "N": -1.87, "O": -1.6, "Si": 3.33}}, "run_times": ["r²SCAN+rVV10 relaxation, perturbation theory with a field and Allen–Feldman sums in our DFT code (102 atoms): 401 s on 16 vCPUs (AMD EPYC)."]}